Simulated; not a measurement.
{"formula": "AgIr5S8", "space_group": "F-43m", "property": "Mössbauer parameters", "of": {"nucleus": "193Ir"}, "method": {"name": "r²SCAN", "program": "dft", "known_error": "These runs use the DFT code's usual PAW data, as the ground state did."}, "notes": ["The hyperfine field rests on the calculated magnetic order, leaves out its orbital and dipolar parts, which can be as large, and isn't given as a value. It has hardly been tested at this nucleus, and may be several times off.", "Spin–orbit coupling is left out, which can move the gradients at and beside Ir. In our tests it moved some heavy elements' by next to nothing, and Bi's in Bi₂Se₃ by over half.", "The gradients are those of the magnetic state, whose order, uneven filling of the orbitals or slight distortion can give a site a gradient or an asymmetry that the structure's symmetry forbids.", "The gradient at Ir depends on how its open d shell is filled, which spin–orbit coupling, left out here, can change. In our tests on four salts of Fe with nearly degenerate d orbitals, the splittings were mostly 1.6 to 3 times too large.", "The remaining notes are on the crystal's structure and ground state.", "The magnetic orders were compared without spin–orbit coupling, which is strong on Ir, and can change which is lowest.", "r²SCAN can give a metal moments that are too large, or that the real one lacks, and can choose the wrong order."], "caution": "The crystal's structure or ground state is in some doubt; see the notes after the results.", "values": {"sites": {"Ir1": {"isomer_shift_mm_per_s": -1.05, "quadrupole_splitting_mm_per_s": 0, "contact_hyperfine_field_T": null}, "Ir2": {"isomer_shift_mm_per_s": -0.42, "quadrupole_splitting_mm_per_s": -1.56, "Vzz_1e21_V_per_m2": -10.1, "asymmetry": 0, "Vzz_axis": "along ⟨111⟩", "contact_hyperfine_field_T": null}}, "mean_isomer_shift_mm_per_s": -0.54}, "structure": {"cell": {"a": 9.994}, "sites": [["Ag", "4a", 0, 0, 0], ["Ir", "4c", 0.25, 0.25, 0.25], ["Ir", "16e", 0.6263, 0.6263, 0.6263], ["S", "16e", 0.3855, 0.3855, 0.3855], ["S", "16e", 0.8594, 0.8594, 0.8594]], "relaxed_in": "r²SCAN", "starting_structure": "a calculated one from the Alexandria database"}, "ground_state": {"method": "r²SCAN", "program": "dft", "energy_above_hull_meV_per_atom": 104, "magnetic_order": "ferromagnetic"}, "notes_on_the_results": {"notes": ["The parameters are for atoms at rest. Velocities are for the γ ray of 73 keV. The splitting has the sign of eQVzz, for the ground level's tabulated quadrupole moment Q of +751 mb (Stone, IAEA, INDC(NDS)-0833, 2021). A site's number counts its element's sites in the structure's order.", "At Ir1 the calculation gives a contact hyperfine field of −29.5 T, counted as positive along the crystal's net spin moment.", "At Ir2 the calculation gives a contact hyperfine field of +22.2 T, counted as positive along the crystal's net spin moment.", "By Löwdin's projections in the DFT code, Ir1's d orbitals hold 7.88 electrons; Ir2's d orbitals hold 7.84 electrons, and dxy + dx²−y² − (dxz + dyz)/2 − dz² is −0.02, with z along the axis of Vzz. These counts move charge from anions to cations, so they compare only between sites with like neighbours, and to about 0.03 electron. A positive imbalance makes Vzz more positive, but uneven p orbitals, which aren't counted, often outweigh it.", "The isomer shift is against Ir metal, from the density at the nucleus by a straight line that is fitted to the measured shifts of 7 sites. So few sites make the known error itself unsure, and five of them are complex ions, which we calculated in salts of our own choice.", "The remaining notes are on the crystal's structure and ground state.", "The Ir ions lie on a symmetry axis and, by a rough count from the net moment, may have their d level partly filled. Uniform strains that split it led to no clearly lower state, but no run started from a Jahn–Teller distortion that alternates from ion to ion. So r²SCAN could have missed a gap that needs such a distortion, or an order of the orbitals or charges."]}, "run_times": {"this_property": ["r²SCAN single point with electric field gradients (14 atoms, 9×9×9 k-mesh, spin-polarised): 2.9 min on 4 vCPUs (Intel Xeon).", "r²SCAN single point with electric field gradients on a coarser k-mesh as a check (14 atoms, 7×7×7 k-mesh, spin-polarised): 2.2 min on 4 vCPUs (Intel Xeon).", "r²SCAN single point (14 atoms, 7×7×7 k-mesh, spin-polarised): 49 s on 4 vCPUs (AMD EPYC).", "Together these used 24 vCPU-minutes."]}}